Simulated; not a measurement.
{"formula": "NbSbO4", "space_group": "Pnna", "property": "orbital make-up of the electronic states", "method": {"name": "r²SCAN, with Löwdin's projections of the states", "program": "our DFT code", "known_error": "In our tests on 61 crystals, our DFT code and VASP agreed within 0.05 eV on a centre and 1 point on a share nine times in ten, but another choice of orbitals often changes a share by 10 to 60% of itself, and typically moves a centre by 0.1 eV, or by 0.3 for an early metal's d and 0.7 for a metal's p."}, "notes": ["Our DFT code projects the states on free atoms' orbitals, made orthogonal by Löwdin's method, and our own script averages over energy, so counts and shares are approximate.", "A shell's centre is the mean energy of the middle 80% of its filled states, over all its element's atoms, and its marks are the means around their 10% and 90% points. Its count includes its share of the bonds, so a formally empty shell has one too.", "What a shell has below the lowest energy that is counted, as in the 2s bands of N, O and F, is left out, so its count can be short.", "Energies are from the valence-band top, and states are counted down to −12 eV, or −17 for Sb 5s. A shell may have gaps between its marks, so its centre is a mean and needn't be a level. Weight in a distant band can pull a mark far out, and the centre too.", "The shares of the highest filled and the lowest empty state are means over any states that are degenerate with them. Those within 0.3 eV can differ, since a flatter band nearby can outweigh that state.", "The rest of the states lies in shells that aren't named, such as most elements' outer s, or in no orbital, as between the atoms. Most metals' empty p shells aren't projected on, so their neighbours' counts and shares take in part of that weight.", "These states are calculated without spin–orbit coupling, which would split Sb 5p.", "The remaining notes are on the crystal's structure and ground state.", "The gap in r²SCAN is typically 20 to 30% too narrow, by our tests."], "structure": {"cell": {"a": 5.585, "b": 11.889, "c": 4.994}, "sites": [["Nb", "4d", 0.1358, 0.25, 0.25], ["Sb", "4c", 0.25, 0, 0.6929], ["O", "8e", 0.0792, 0.0949, 0.4175], ["O", "8e", 0.1537, 0.6991, 0.5078]], "relaxed_in": "r²SCAN", "starting_structure": "a calculated one from the Materials Project"}, "values": {"filled_shells": {"Nb 4d": {"electrons_per_atom": 2.5, "centre_eV": -4.06, "lower_mark_eV": -5.8, "upper_mark_eV": -2.0}, "Sb 5s": {"electrons_per_atom": 1.6, "centre_eV": -5.92, "lower_mark_eV": -9.2, "upper_mark_eV": -0.5}, "Sb 5p": {"electrons_per_atom": 1.4, "centre_eV": -3.67, "lower_mark_eV": -5.8, "upper_mark_eV": -0.6}, "O 2p": {"electrons_per_atom": 4.9, "centre_eV": -3.01, "lower_mark_eV": -5.8, "upper_mark_eV": -1.1}}, "shares_within_0.3_eV_of_the_valence_band_top_percent": {"O 2p": 58, "Sb 5s": 22, "Sb 5p": 16, "Nb 4d": 2, "the rest": 2}, "shares_within_0.3_eV_of_the_conduction_band_bottom_percent": {"Nb 4d": 75, "O 2p": 11, "Sb 5p": 9, "the rest": 4}, "shares_of_the_highest_filled_state_percent": {"O 2p": 58, "Sb 5s": 22, "Sb 5p": 15, "Nb 4d": 3, "the rest": 1}, "shares_of_the_lowest_empty_state_percent": {"Nb 4d": 82, "O 2p": 7, "Sb 5p": 7, "Sb 5s": 1, "the rest": 3}}, "ground_state": {"method": "r²SCAN", "program": "our DFT code", "energy_above_hull_meV_per_atom": 0, "magnetic_order": "none"}, "run_times": {"this_property": ["Our DFT code, r²SCAN single point with density of states (24 atoms, 75 k-points, 550-point k-mesh for the density of states): 26 s on 16 vCPUs (AMD EPYC)."]}}